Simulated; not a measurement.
{"formula": "Ti3Bi", "space_group": "P2_1/m", "property": "plasma frequency and Fermi velocity", "method": {"name": "r²SCAN", "program": "The DFT code and BoltzTraP2 26.3.1", "known_error": "In our tests on 28 metals, its plasma frequencies missed the measured ones by 13% in the median and were mostly too high, most of all in the magnets Fe and FeSn, at 1.7 and 2.6 times the measured."}, "notes": ["BoltzTraP2 interpolated the bands from 1462 irreducible k-points. The sums over the Fermi surface are at 300 K, without spin–orbit coupling. The plasma frequency is Drude's, unscreened. All electrons are taken to have one mean free path λ, which isn't calculated. Correlations that make electrons heavier are left out.", "These are the figures of the magnetic order that is given, and can change much with that order.", "The remaining notes are on the crystal's structure and ground state.", "r²SCAN can give a metal moments that are too large, or that the real one lacks, and can choose the wrong order."], "values": {"plasma_frequency_eV": 1.84, "rms_fermi_velocity_1e5_m_per_s": 1.52, "resistivity_times_mean_free_path_1e-16_ohm_m2": 23.5, "lowest_plasma_frequency_eV": 1.51, "highest_plasma_frequency_eV": 2.07, "resistivity_times_mean_free_path_along_best_axis_1e-16_ohm_m2": 18.5, "resistivity_times_mean_free_path_along_worst_axis_1e-16_ohm_m2": 34.3}, "structure": {"cell": {"a": 5.424, "b": 4.781, "c": 5.873, "beta": 96.73}, "sites": [["Ti", "2e", 0.1269, 0.25, 0.4501], ["Ti", "2e", 0.153, 0.25, 0.9562], ["Ti", "2e", 0.6572, 0.25, 0.2235], ["Bi", "2e", 0.6504, 0.25, 0.7301]], "relaxed_in": "r²SCAN", "starting_structure": "a calculated one from the Open Quantum Materials Database"}, "ground_state": {"method": "r²SCAN", "program": "dft", "energy_above_hull_meV_per_atom": 31, "magnetic_order": "antiferromagnetic"}, "notes_on_the_results": {"notes": ["The plasma frequency is 2.07 eV at 3° from a, 1.91 along b and 1.51 at 3° from the normal to the ab plane, with a root mean square of 1.84. On their own k-mesh, these sums have 1.06 states per eV and atom at the Fermi level.", "The resistivity times λ is 18.5 × 10⁻¹⁶ Ω m² at 3° from the normal to the bc plane, 22.4 along b and 34.3 at 3° from c, with a harmonic mean of 23.5.", "The remaining notes are on the crystal's structure and ground state.", "The crystal's relaxation began in space group Pmmn with 8 atoms in the primitive cell, and didn't keep that symmetry.", "The crystal lies 31 meV per atom above another structure of this formula, one from our own calculations in space group C2/m."]}, "run_times": {"this_property": ["r²SCAN single point with band energies, 9 runs (16 atoms, 294 k-points, spin-polarised): from 63 s (bands at 76 k-points) to 3.0 min (bands at 488 k-points) on 16 vCPUs (Intel Xeon), summing to 19 min.", "BoltzTraP2, band interpolation and Boltzmann transport, 4 runs (16 atoms, 20 bands): from 4 s (76 irreducible k-points) to 11 s (1,462 irreducible k-points) on 4 vCPUs (AMD EPYC), summing to 23 s.", "Together these used 5.2 vCPU-hours."]}}